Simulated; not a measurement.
{"formula": "C18H24CdN10O6", "space_group": "P-1", "property": "Seebeck coefficient against doping and temperature", "of": {"carriers": "holes"}, "method": {"name": "Boltzmann equation at a constant relaxation time, on HSE06's bands with spin–orbit coupling, as our own script fitted them to its levels and r²SCAN's", "program": "The DFT code and BoltzTraP2 26.3.1", "known_error": "In our only tests with gaps over 1 eV in r²SCAN, on three oxides and TiCoSb, whose gaps reach 2.2 eV, it fell short of all 14 measured coefficients, typically by a third."}, "notes": ["BoltzTraP2 interpolated the bands from 56 k-points that symmetry leaves distinct, and misses further points near the edges by about 3 meV.", "Each mass is that of one parabolic band with as many holes and the same conductivity or Seebeck coefficient.", "The values without an axis are for grains of all orientations side by side. In so low a symmetry the axes are the conductivity's principal ones, which are found anew at each doping and temperature.", "While one sign of carrier conducts, the coefficient depends on how the relaxation time changes with energy, and not on its length. The second set of values has scattering in proportion to the density of states, which in doped crystals missed measurements by more, nearly always falling short, and sometimes had the wrong sign.", "The highest power factor is sought among the dopings of 10¹⁷ to 10²¹ per cm³ that give the coefficient the carriers' own sign, and leave the Fermi level within 0.5 eV of the gap.", "Doping only moves the Fermi level in the static crystal's bands, which is crude at 10²¹ per cm³. Phonon drag and polarons are left out, and whether the crystal can be so doped or so heated isn't calculated.", "The remaining notes are on the crystal's structure and ground state.", "The gap in r²SCAN+rVV10 is typically 20 to 30% too narrow, by our tests."], "caution": "Some of these results are doubtful; see the notes after them.", "structure": {"cell": {"a": 7.769, "b": 9.169, "c": 9.436, "alpha": 61.1, "beta": 74.18, "gamma": 67.22}, "sites": [["Cd", "1a", 0, 0, 0], ["C", "2i", 0.0084, 0.277, 0.2991], ["C", "2i", 0.0251, 0.197, 0.5917], ["C", "2i", 0.0446, 0.5806, 0.1422], ["C", "2i", 0.199, 0.2417, 0.5639], ["C", "2i", 0.2229, 0.8268, 0.46], ["C", "2i", 0.2296, 0.8789, 0.2975], ["C", "2i", 0.2374, 0.4418, 0.835], ["C", "2i", 0.2407, 0.2718, 0.9231], ["C", "2i", 0.2467, 0.5333, 0.1554], ["O", "2i", 0.3152, 0.7995, 0.7783], ["O", "2i", 0.3312, 0.9106, 0.931], ["O", "2i", 0.4539, 0.1004, 0.2687], ["N", "2i", 0.0563, 0.5347, 0.7938], ["N", "2i", 0.0607, 0.779, 0.5293], ["N", "2i", 0.0652, 0.2588, 0.9369], ["N", "2i", 0.0748, 0.8651, 0.2662], ["N", "2i", 0.3984, 0.8693, 0.8119], ["H", "2i", 0.0428, 0.7828, 0.7499], ["H", "2i", 0.1608, 0.2319, 0.2857], ["H", "2i", 0.1749, 0.3829, 0.495], ["H", "2i", 0.2661, 0.599, 0.2178], ["H", "2i", 0.2436, 0.2028, 0.68], ["H", "2i", 0.3128, 0.1776, 0.4956], ["H", "2i", 0.3201, 0.5793, 0.0333], ["H", "2i", 0.3102, 0.3932, 0.2194], ["H", "2i", 0.3119, 0.8228, 0.5326], ["H", "2i", 0.3339, 0.9271, 0.2022], ["H", "2i", 0.3424, 0.5065, 0.7988], ["H", "2i", 0.3574, 0.1597, 0.9762]], "relaxed_in": "r²SCAN+rVV10", "starting_structure": "a measured one from the Crystallography Open Database"}, "values": {"net_doping_per_cm3": [1e+18, 1e+19, 1e+20, 1e+21], "seebeck_coefficient_microvolt_per_K": {"300 K": [656, 458, 261, 67], "600 K": [718, 520, 322, 127], "900 K": [767, 568, 370, 179]}, "seebeck_coefficient_with_scattering_by_density_of_states_microvolt_per_K": {"300 K": [603, 405, 209, 28], "600 K": [682, 484, 286, 97], "900 K": [744, 546, 349, 165]}, "seebeck_coefficient_by_axis_microvolt_per_K": {"best conducting": {"300 K": [657, 459, 262, 69], "600 K": [720, 522, 324, 130], "900 K": [766, 568, 370, 178]}, "second": {"300 K": [653, 455, 258, 64], "600 K": [710, 512, 313, 114], "900 K": [757, 558, 360, 168]}, "third": {"300 K": [656, 457, 261, 68], "600 K": [726, 528, 330, 140], "900 K": [780, 582, 385, 195]}}, "conductivity_over_relaxation_time_1e18_per_ohm_m_s": {"300 K": [0.0051, 0.051, 0.49, 3.3], "600 K": [0.0028, 0.028, 0.28, 2.1], "900 K": [0.002, 0.02, 0.19, 1.6]}, "conductivity_over_relaxation_time_by_axis_1e18_per_ohm_m_s": {"best conducting": {"300 K": [0.0077, 0.077, 0.74, 5.1], "600 K": [0.0043, 0.043, 0.42, 3.2], "900 K": [0.003, 0.03, 0.3, 2.5]}, "second": {"300 K": [0.0047, 0.047, 0.45, 3.0], "600 K": [0.0025, 0.025, 0.24, 1.8], "900 K": [0.0016, 0.016, 0.16, 1.3]}, "third": {"300 K": [0.003, 0.03, 0.29, 1.9], "600 K": [0.0017, 0.017, 0.17, 1.3], "900 K": [0.0012, 0.012, 0.12, 1.1]}}, "fermi_level_below_the_valence_band_top_eV": {"300 K": [-0.14, -0.08, -0.02, 0.06], "600 K": [-0.35, -0.23, -0.11, 0.03], "900 K": [-0.57, -0.39, -0.21, -0.01]}, "conductivity_mass_in_electron_masses": {"300 K": [5.5, 5.5, 5.7, 8.5], "600 K": [9.9, 9.9, 10, 13], "900 K": [14, 14, 15, 17]}, "seebeck_mass_in_electron_masses": {"300 K": [3.5, 3.5, 3.4, 2.3], "600 K": [2.9, 2.9, 2.8, 2.4], "900 K": [2.8, 2.8, 2.8, 2.7]}, "highest_power_factor_over_relaxation_time_1e10_W_per_m_K2_s": {"300 K": 3.9, "600 K": 4.2, "900 K": 5.2}, "doping_at_that_power_factor_per_cm3": {"300 K": 2e+20, "600 K": 4e+20, "900 K": 9e+20}, "seebeck_coefficient_at_that_power_factor_microvolt_per_K": {"300 K": 186, "600 K": 194, "900 K": 188}, "gap_of_these_bands_eV": 4.65}, "ground_state": {"method": "r²SCAN+rVV10", "program": "dft", "energy_above_hull_meV_per_atom": 298, "magnetic_order": "none"}, "notes_on_the_results": {"notes": ["The holes are so heavy that they may hop rather than move in bands, which the calculation assumes.", "The bands are r²SCAN's, corrected by a fit to HSE06's own levels at 60 k-points. Near the edges the fit misses a point that is left out of it by about 26 meV, on average.", "The bands have a gap of 4.65 eV, against a gap of 3.71 eV in r²SCAN with spin–orbit coupling.", "Within 0.3 eV of their top, the valence bands have maxima at Γ (one valley), at the zone-boundary point k = (0.5, 0, 0.5) (one valley, 0.16 eV lower) and at the zone-boundary point k = (0, 0.5, 0.5) (one valley, 0.22 eV lower). Here k is in the reciprocal axes of the conventional cell. Near the valence band's top the fit misses one of HSE06's own levels by 82 meV, so a valley there may be only the fit's, and the holes' masses and coefficients may be well off. Valleys with a barrier of under 15 meV between them count as one.", "The remaining notes are on the crystal's structure and ground state.", "Its volume ends 5% smaller than in the measured structure from which it began. The calculation leaves out thermal and zero-point expansion."]}, "run_times": {"this_property": ["r²SCAN single point, 2 runs (59 atoms): 11 s (3×3×3 k-mesh) and 16 s (80 k-points) on 16 vCPUs (AMD EPYC).", "r²SCAN single point with band energies, 2 runs (59 atoms, 3×3×3 k-mesh): 17 s (bands at 38 k-points) and 27 s (bands at 93 k-points) on 16 vCPUs (AMD EPYC).", "r²SCAN+SOC single point with band energies, 4 runs (59 atoms, 3×3×3 k-mesh): from 33 s (bands at 6 k-points) to 96 s (bands at 26 k-points) on 16 vCPUs, summing to 4.0 min.", "Gaussian-process model of a hybrid's correction to the bands, 5 runs: 2 to 4 s each on 4 vCPUs (Intel Xeon), summing to 12 s.", "HSE06+SOC single point with band energies, 8 runs (59 atoms, 8 k-points, light settings): from 2.2 min to 4.8 min (both of those: bands at 6 k-points) on 32 vCPUs (Intel Xeon), summing to 27 min.", "BoltzTraP2, band interpolation and Boltzmann transport (59 atoms, 11 bands, 56 irreducible k-points): 7 s on 4 vCPUs (Intel Xeon).", "BoltzTraP2, band interpolation and search for valleys (59 atoms, 11 bands, 56 irreducible k-points): 3 s on 4 vCPUs (Intel Xeon).", "Together these used 16 vCPU-hours."]}}